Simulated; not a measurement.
{"formula": "KCuF3", "space_group": "I4/mcm", "property": "the optical frequencies, with the atoms that move in each", "method": {"name": "lattice dynamics at Γ, starting from the crystal as relaxed in vdW-DF-cx", "program": "VASP 6.6.1", "run_in": "vdW-DF-cx", "as_run": ["VASP calculated the vibrations at Γ from displacements in vdW-DF-cx, for the relaxed crystal."], "in_general": "The harmonic frequencies at the zone centre of the primitive cell are calculated in the ground state's own method and magnetic order, for a metal or an insulator. They leave out the longitudinal shift, anharmonicity and the rest of the zone, so they can't show that a crystal is stable. Against 15 or more crystals' measurements, r²SCAN's and HSE06's highest frequency was typically 2 or 3% off, more if soft. Our DFT code gives the force constants, or VASP the forces on displaced atoms, from which our own scripts take them. The scripts impose the crystal's symmetry and the acoustic sum rule, and find the modes."}, "notes": ["VASP calculated the vibrations at Γ from displacements in vdW-DF-cx, for the relaxed crystal."], "values": {"lowest_optical_vibration_at_Γ_in_cm⁻¹": 66, "highest_vibration_at_Γ_without_the_longitudinal_shift_in_cm⁻¹": 433}, "structure": {"cell": {"a": 5.688, "c": 8.039}, "sites": [["K", "4a", 0, 0, 0.25], ["Cu", "4d", 0, 0.5, 0], ["F", "4b", 0, 0.5, 0.25], ["F", "8h", 0.2474, 0.7474, 0]], "relaxed_in": "vdW-DF-cx", "starting_structure": "a measured one from the Crystallography Open Database"}, "notes_on_the_results": {"notes": ["Optical vibrations at Γ in cm⁻¹, each with the element that has the largest share of its kinetic energy: 66 (100% F), 82 (100% F), 92 (100% F), 92 (×2, 100% F), 133 (×2, 100% K), 133 (100% K), 133 (75% K), 133 (×2, 75% K), 194 (99% F), 194 (×2, 100% F), 237 (×2, 64% F), 238 (70% F), 242 (100% F), 242 (×2, 100% F), 248 (×2, 92% Cu), 249 (99% Cu), 432 (85% F), 433 (×2, 84% F), 433 (100% F).", "Each element's frequency in cm⁻¹, if one of its atoms moved in every primitive cell, all in step, with the other atoms held, as a root mean square over sites and directions: K 125, Cu 235 and F 248. The root mean square of all the frequencies at Γ, with the three acoustic ones as zero, is 226 cm⁻¹."]}, "run_times": {"this_calculation": ["VASP, vdW-DF-cx forces in one displaced cell for Γ phonons, 9 runs (10 atoms, 9×9×9 k-mesh): 3.6 to 13 min each on 16 vCPUs, summing to 53 min."]}}